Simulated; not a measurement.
{"formula": "Pd4In3", "space_group": "R-3", "property": "relaxed structure and formation energy", "method": {"name": "r²SCAN", "program": "dft", "known_error": "On alloys and other crystals with few anions or none in our tests, it missed measured formation enthalpies by 0.05 eV per atom and volumes by 1.5% on average. Its competing phases and elements may have used any of our builds. Put on one zero, their energies agreed within 0.13 meV per atom in nine of ten, but about one magnetic run in fifty ended in another state."}, "notes": ["A learned potential took the relaxation's first steps, and DFT finished it. No distortion of lower symmetry was looked for, except any that an order of spins or orbitals brings, so the crystal may be unstable against one.", "The hull is built from a list of measured and predicted phases of these elements, in the same method. Most of those were relaxed by a learned potential and then loosely by DFT, which in a few left the potential's cell as it was.", "In our tests the cohesive energies of 22 transition metals missed by 0.4 eV per atom on average, and a compound carries its elements' errors in proportion.", "The states at the Fermi level are averaged over about 0.1 eV.", "A label such as Pd1 counts that element's sites, in the structure's order.", "The formation energy is relative to fcc Pd (ferromagnetic in r²SCAN, unlike the real metal; the moments lower that metal by about 10 meV per Pd atom) and tetragonal In.", "Our list of phases has no other structure of this formula, so none was compared."], "values": {"formation_energy_eV_per_atom": -0.565, "energy_above_hull_meV_per_atom": 21, "cohesive_energy_eV_per_atom": 3.94, "band_gap_eV": 0.0, "states_at_fermi_level_per_eV_per_atom": 0.37, "unenhanced_sommerfeld_coefficient_mJ_per_K2_per_mol_of_atoms": 0.86, "density_g_per_cm3": 10.66, "volume_Å3_per_atom": 17.14, "magnetic_order": "none", "dimensions_of_bonding": 3, "is_polar": false, "nearest_neighbours_Å": {"Pd–In": 2.73, "Pd–Pd": 2.8}, "neighbours": {"Pd1": "8 Pd (2 at 2.80 and 6 at 3.03 Å) and 6 In at 3.01 Å", "Pd2": "6 In at 2.74 Å and 2 Pd at 2.80 Å", "Pd3": "7 In at 2.73 to 2.96 Å and 4 Pd (1 at 3.00, 2 at 3.02 and 1 at 3.03 Å)", "In": "9 Pd at 2.73 to 3.01 Å and 1 In at 3.20 Å"}, "lowest_mixture_of_other_formulas": [{"formula": "Pd13In9", "space_group": "P-3m1", "share_of_atoms": 0.898, "formation_energy_eV_per_atom": -0.588, "structure_is_by_analogy": true}, {"formula": "Pd2In3", "space_group": "P-3m1", "share_of_atoms": 0.102, "formation_energy_eV_per_atom": -0.556, "structure_is_from": "the Materials Project"}], "energy_above_that_mixture_meV_per_atom": 21}, "structure": {"cell": {"a": 12.18, "c": 5.604}, "sites": [["Pd", "3a", 0, 0, 0], ["Pd", "3b", 0, 0, 0.5], ["Pd", "18f", 0.0487, 0.2532, 0.1911], ["In", "18f", 0.0445, 0.2236, 0.7011]], "relaxed_in": "r²SCAN", "before_relaxation": {"source": "a calculated one from the Alexandria database", "space_group": "R-3", "cell": {"a": 12.288, "c": 5.669}, "sites": [["Pd", "3a", 0, 0, 0], ["Pd", "3b", 0, 0, 0.5], ["Pd", "18f", 0.0492, 0.2538, 0.1902], ["In", "18f", 0.0448, 0.2234, 0.7012]]}}, "notes_on_the_results": {"notes": ["The relaxed crystal is itself among the listed phases, one from Alexandria.", "No lower state came from starting with parallel spins."]}, "run_times": {"relaxation_and_ground_state": ["The learned potential PET-MAD, first guess at the structure, which DFT may not use (14 atoms): 15 s on 4 vCPUs (AMD EPYC).", "r²SCAN single point, 5 runs (14 atoms): from 14 s (54 k-points, spin-polarised) to 47 s (490 k-points) on 4 vCPUs (Intel Xeon), summing to 2.2 min.", "r²SCAN relaxation (14 atoms, 175 k-points, 5 steps): 8 s on 16 vCPUs (AMD EPYC).", "r²SCAN single point with band energies (14 atoms, 200 k-points, bands at 192 k-points): 3 s on one H100 GPU.", "Together these used 12 vCPU-minutes and 3 s of an H100."]}}